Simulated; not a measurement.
{"formula": "Rh5ZnGa4", "space_group": "P4/mmm", "property": "optical response and colour of a metal", "method": {"name": "r²SCAN", "program": "dft", "known_error": "In our tests on 21 metals, its reflectance near 633 nm missed the measured one by 4 percentage points in the median, but by 19 to 28 in copper, TiN and AuAl₂, and in an earlier test by 38 in VN."}, "notes": ["The spectrum is that of independent particles, without local fields or spin–orbit coupling. The free electrons' damping isn't calculated, but taken as 0.1 eV. The transitions between bands are smeared by 0.1 eV, and their lifetimes, which would smooth peaks and dips, are left out.", "A reflectance is a flat surface's at normal incidence, and the colour is that of its mirror reflection in daylight. They and ε are means over polarisations. The film is free-standing and has that mean ε, and the sunlight is AM1.5G. The sphere is far smaller than the wavelength, and a value for a range is a mean over photon energy.", "The lowest plasmon is taken as the first energy at which ε₁ rises through zero with an ε₂ under 2, or under 5 if that zero is sharp. The strongest peak of energy loss can lie far higher. Over 8 eV ε₁ often grazes zero, so the plasmon can be many eV wide, and another zero could have counted. Its energy hasn't been tested against measurement."], "values": {"unscreened_plasma_energy_of_free_electrons_eV": 4.69, "least_unscreened_plasma_energy_over_polarisations_eV": 4.45, "polarisation_of_plasmon_and_onset": "none, as they are those of the mean ε", "lowest_plasmon_eV": 19.39, "interband_onset_eV": null, "reflectance_percent": {"450 nm": 48, "550 nm": 47, "633 nm": 47, "650 nm": 48}, "permittivity_at_633_nm": {"ε1": 3.7, "ε2": 16}, "interband_ε2": {"0.5 eV": 20, "0.75 eV": 16, "1 eV": 20, "1.25 eV": 22, "1.5 eV": 20, "2 eV": 16, "3 eV": 13, "5 eV": 4.5}, "colour_CIELAB": {"L*": 75, "a*": -1, "b*": -1, "C*": 1}, "sunlight_absorbed_by_an_opaque_piece_percent": 47, "daylight_through_a_10_nm_film_percent": 26, "width_of_hyperbolic_range_eV": 0.0, "absorption_of_a_small_sphere_in_water_um2_per_um3": {"400 to 700 nm": 15, "700 to 1350 nm": 6.5}, "mean_interband_ε2_from_800_to_2500_nm": 19}, "structure": {"cell": {"a": 2.997, "c": 14.986}, "sites": [["Rh", "1a", 0, 0, 0], ["Rh", "2g", 0, 0, 0.1992], ["Rh", "2g", 0, 0, 0.3972], ["Zn", "1d", 0.5, 0.5, 0.5], ["Ga", "2h", 0.5, 0.5, 0.101], ["Ga", "2h", 0.5, 0.5, 0.3037]], "relaxed_in": "r²SCAN", "starting_structure": "a calculated one from the Open Quantum Materials Database"}, "ground_state": {"method": "r²SCAN", "program": "dft", "energy_above_hull_meV_per_atom": 15, "magnetic_order": "none"}, "notes_on_the_results": {"notes": ["The free electrons' plasma energy is 4.69 eV (4.8 across c and 4.4 along c). The mean ε₁ first rises through zero at 0.97 eV, but with an ε₂ of 22 that is too damped to count as a plasmon. The lowest zero that is sharp, or has little loss, is the plasmon at 19.39 eV.", "Up to 8 eV, the mean ε₂ of the transitions between bands has local peaks of 22 at 1.2 eV and 11 at 6.2 eV. It is already over 1 at 0.3 eV, the lowest energy that is looked at, so no onset is given. A clear window, in which it stays under 1 just above the plasmon, is looked for only where the plasmon lies under 5 eV.", "Between 0.5 and 5 eV, a small sphere of it in water absorbs with its most prominent peak at 4.52 eV, where its cross-section for each volume is 61 μm² per μm³ and ε is 0.00 + 5.7i for the polarisation that absorbs most. The sphere's plasmon needs ε₁ near −3.5 and a small ε₂.", "From 3.25 eV to 3.59 eV, ε₁ is negative for one polarisation and positive for another, and that is the widest of several such stretches. But to count as hyperbolic it has to be larger in size than ε₂ in both, and no such range is 0.05 eV wide. Within that stretch it comes nearest at 3.37 eV, where ε is −0.67 + 12i across c and 0.64 + 12i along c."]}, "run_times": {"this_property": ["r²SCAN single point with independent-particle optics (10 atoms, 400 k-points, 144 bands, k·p interpolation between the k-points): 2.4 min on 4 vCPUs (AMD EPYC)."]}}